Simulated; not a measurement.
{"formula": "Au2GeS3", "space_group": "Cmc2_1", "property": "spontaneous polarisation and its reversal", "method": {"name": "r²SCAN+rVV10, by the Berry phase along a path from a relaxed non-polar structure, at 0 K", "program": "The DFT code, with our own scripts for that structure, the path, the branch and the barrier", "known_error": "No measurement tests this route's polarisation, but those of 22 ferroelectric phases were typically 28% from the measured ones in our tests."}, "notes": ["The polarisation by this route is the change from the reference, a non-polar structure halfway to the reversed crystal, on the one branch that the Berry phase follows over 6 points of a path from there to the crystal, which are interpolated and not relaxed. It is the charge that this route carries, and one that moves other atoms, or turns whole molecules, can give another size or the opposite sign.", "The reference was relaxed with its symmetry held, and is given with its own axes, origin and order of sites.", "The shifts of the crystal's sites run from the reference to the crystal, and are measured from the mean of the S atoms.", "The reference is the top of the path. Another route could be easier.", "The ideal field comes from the path's steepest slope of the energy against the polarisation, with the whole crystal turning over at once. Real crystals switch at far lower fields, by moving the walls between domains, if they don't break down first.", "The search went on to far references, which take a large shear, or a shift of over 1.2 Å for some atom or 0.56 Å as a root mean square.", "Of two far references that were found, DFT was given only the one that a learned potential, PET-OMat, chose after relaxing each itself. No value here is the potential's.", "References were sought only in the crystal's primitive cell. An antipolar order that needs a larger cell wasn't tried, and could lie far lower, even below the crystal.", "The values leave out spin–orbit coupling."], "caution": "Some of these results are doubtful; see the notes after them.", "values": {"spontaneous_polarisation_μC_per_cm2": null, "switching_barrier_upper_bound_meV_per_atom": 102, "polar_well_depth_upper_bound_meV_per_atom": 102, "ideal_switching_field_upper_bound_MV_per_cm": 43.9, "polarisation_by_this_route_μC_per_cm2": 30.2, "its_components_along_the_axes_μC_per_cm2": {"c": 30.2}, "quanta_between_branches_μC_per_cm2": {"c": 35.2}, "shifts_along_the_polarisation_Å": {"Au": 0.05, "Ge": 0.56, "S1": -0.21, "S2": 0.1}, "reference_band_gap_eV": 0.32, "reference_energy_above_the_crystal_meV_per_atom": 102, "reference_structure": {"space_group": "Cmcm", "cell": {"a": 11.982, "b": 8.303, "c": 5.593}, "sites": [["Au", "8e", 0.1355, 0, 0], ["Ge", "4c", 0, 0.358, 0.25], ["S", "4c", 0, 0.6181, 0.25], ["S", "8g", 0.1596, 0.2222, 0.25]]}}, "structure": {"cell": {"a": 11.521, "b": 7.906, "c": 6.072}, "sites": [["Au", "8b", 0.138, 0.0065, 0], ["Ge", "4a", 0, 0.3608, 0.334], ["S", "4a", 0, 0.376, 0.707], ["S", "8b", 0.1629, 0.2192, 0.2584]], "relaxed_in": "r²SCAN+rVV10", "starting_structure": "a calculated one from the Alexandria database"}, "ground_state": {"method": "r²SCAN+rVV10", "program": "dft", "energy_above_hull_meV_per_atom": 49, "magnetic_order": "none"}, "notes_on_the_results": {"notes": ["The polarisation is given as this route's and not as the crystal's, since the route breaks covalent bonds of Ge and S, and so doesn't show that a field could reverse the crystal.", "The path has a gap at every point that was calculated.", "A far one, in space group Cmcm, lies 545 meV per atom above the crystal. It gives no polarisation, since it has no gap, or one under 0.15 eV, in r²SCAN+rVV10 (whose gaps are usually too narrow).", "The remaining notes are on the crystal's structure and ground state.", "Learned potentials relaxed some other structures of this formula and put them higher, and DFT didn't calculate them, so one may still be lower.", "At its size, the gap in r²SCAN+rVV10 is typically 20 to 40% too narrow, by our tests, and can be under half the real one."]}, "run_times": {"this_property": ["r²SCAN+rVV10 relaxation, 2 runs (12 atoms, 36 k-points): 26 s (9 steps) and 27 s (10 steps) on 4 vCPUs (Intel Xeon).", "r²SCAN+rVV10 relaxation, 5 runs (12 atoms): from 10 s (72 k-points, 5 steps) to 24 s (144 k-points, 13 steps) on 16 vCPUs (AMD EPYC), summing to 78 s.", "r²SCAN+rVV10 single point with band energies (12 atoms, 90 k-points, bands at 96 k-points): 10 s on 16 vCPUs (AMD EPYC).", "r²SCAN+rVV10 single point with band energies (12 atoms, 90 k-points, bands at 12 k-points): 15 s on 4 vCPUs (Intel Xeon).", "r²SCAN+rVV10 single point with Berry-phase polarisation, 6 runs (12 atoms, 150 k-points): 19 to 26 s each on 4 vCPUs (Intel Xeon), summing to 2.3 min.", "The learned potential PET-OMat, screening of polarisation-switching paths (12 atoms, 2 paths): 14 s on 4 vCPUs (Intel Xeon).", "Together these used 38 vCPU-minutes."]}}